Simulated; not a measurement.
{"formula": "Pd8SiAs2", "space_group": "C2/m", "property": "orbital make-up of the electronic states", "method": {"name": "r²SCAN, with Löwdin's projections of the states", "program": "our DFT code", "known_error": "In our tests on 61 crystals, our DFT code and VASP agreed within 0.05 eV on a centre and 1 point on a share nine times in ten, but another choice of orbitals often changes a share by 10 to 60% of itself, and typically moves a centre by 0.1 eV, or by 0.3 for an early metal's d and 0.7 for a metal's p."}, "notes": ["Our DFT code projects the states on free atoms' orbitals, made orthogonal by Löwdin's method, and our own script averages over energy, so counts and shares are approximate.", "A shell's centre is the mean energy of the middle 80% of its filled states, over all its element's atoms, and its marks are the means around their 10% and 90% points. Its count includes its share of the bonds, so a formally empty shell has one too.", "Energies are from the Fermi level, and states are counted down to −12 eV, or −17 for Si 3p, As 4s and As 4p. A shell may have gaps between its marks, so its centre is a mean and needn't be a level. Weight in a distant band can pull a mark far out, and the centre too.", "Densities of states are of both spins, and are converged to about 5%, except beside narrow peaks and in dips. Those at the Fermi level are averaged over about 0.1 eV, so beside a steep edge they take in its tail.", "The rest of the states lies in shells that aren't named, such as most elements' outer s, or in no orbital, as between the atoms. Most metals' empty p shells aren't projected on, so their neighbours' counts and shares take in part of that weight."], "structure": {"cell": {"a": 14.4, "b": 4.105, "c": 6.012, "beta": 111.39}, "sites": [["Pd", "4i", 0.0881, 0, 0.441], ["Pd", "4i", 0.1691, 0, 0.9618], ["Pd", "4i", 0.3047, 0, 0.6986], ["Pd", "4i", 0.4698, 0, 0.1916], ["Si", "2a", 0, 0, 0], ["As", "4i", 0.3251, 0, 0.3158]], "relaxed_in": "r²SCAN", "starting_structure": "a calculated one from the Alexandria database"}, "values": {"filled_shells": {"Pd 4d": {"electrons_per_atom": 9.3, "centre_eV": -3.14, "lower_mark_eV": -5.4, "upper_mark_eV": -1.3}, "Si 3p": {"electrons_per_atom": 2.7, "centre_eV": -4.34, "lower_mark_eV": -6.3, "upper_mark_eV": -0.9}, "As 4s": {"electrons_per_atom": 1.6, "centre_eV": -12.14, "lower_mark_eV": -13.0, "upper_mark_eV": -4.2}, "As 4p": {"electrons_per_atom": 3.4, "centre_eV": -5.01, "lower_mark_eV": -6.7, "upper_mark_eV": -1.0}}, "states_at_the_fermi_level_per_eV_per_atom": 0.35, "mean_states_per_eV_per_atom_in_ranges_from_the_fermi_level": {"−1.5 to 0 eV": 0.76, "−0.3 to 0 eV": 0.37, "0 to 0.3 eV": 0.31, "0 to 1.5 eV": 0.35}, "shares_at_the_fermi_level_percent": {"Pd 4d": 53, "As 4p": 22, "Si 3p": 9, "As 4s": 3, "the rest": 14}, "states_at_the_fermi_level_per_eV_per_atom_of_its_element": {"Pd 4d": 0.25, "Si 3p": 0.33, "As 4s": 0.064, "As 4p": 0.42}}, "ground_state": {"method": "r²SCAN", "program": "our DFT code", "energy_above_hull_meV_per_atom": 21, "magnetic_order": "none"}, "notes_on_the_results": {"notes": ["Within 1.5 eV of the Fermi level the density of states, per eV and atom and averaged over about 0.1 eV, is highest (1.69) at the lower end of that range. Within 1.5 eV of the Fermi level it is lowest (0.26) at +0.40 eV."]}, "run_times": {"this_property": ["Our DFT code, r²SCAN single point with density of states (11 atoms, 567 k-points, 3,468-point k-mesh for the density of states): 67 s on 16 vCPUs (AMD EPYC)."]}}